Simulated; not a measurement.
{"material": "amorphous Mg₀.₅Si₀.₅O₀.₉₁N₀.₃₉ on GaN", "family": "amorphous insulators on GaN and silicon carbide", "design": {"channel": "GaN", "host": "Mg", "guest": "Si", "share": 0.5, "nitrogen": 0.3}, "what": "one cell of amorphous Mg₀.₅Si₀.₅O₀.₉₁N₀.₃₉", "formula": "Mg28N22O51Si28", "method": "Quenched from the melt with the learned potential PET-MAD, which also gave the vibrations, and relaxed with its cell in r²SCAN (our DFT code). The gap with vibrations is from one snapshot, so its difference from the gap at rest is noisy. A gap is at Γ. It passes over one filled level for every 20 anions, and up to as many empty ones that are spread over fewer than ten atoms. The optical permittivity is from r²SCAN in VASP.", "check_against_measurements": {"summary": "Barriers for holes were compared with 18 photoemission values from three groups, mostly of simple oxides on GaN. A change of insulator within one group's values was 0.63 eV off, against 1.03 eV for predicting no change, but among the metal oxides alone it was hardly better than predicting no change. Barriers for electrons failed the same check (1.6 eV off, no better than no change), and oxynitrides, the interface's own dipole and the other properties are unchecked.", "properties": {"barrier for holes": {"bar": "missed, with an error in a change of 0.63 eV, where 0.5 was allowed and predicting no change gives 1.03", "least_change_taken_as_resolved": "0.65 eV"}}, "failed": {"barrier for electrons": "an error in a change of 1.63 eV, against a bar of 0.50 and 1.60 for predicting no change"}}, "known_limit": "Against 12 measured cases on GaN and SiC, ten of this method's conduction edges were within about 0.8 eV, as often high as low. MgO's was about 3 eV too low, and that of an oxide of Al and Ti 1.5 eV too high. So a change in the barrier for electrons between insulators was no better than predicting none.", "caveats": ["By our own rule, a cell is partly crystallised if its cations' strongest Bragg peak is over half a perfect crystal's. Glassy ones have 0.15 to 0.4 of it, and some lie between.", "The hybrid's gaps of these glasses can miss those of real films by about 2 eV either way. Silica's is 9.9 eV against a measured 8.9 (Afanas'ev and Stesmans, 2000), and MgO's barriers on GaN are 2.3 eV for holes and 0.1 for electrons, against a measured 1.2 and 2.8 (Supardan and colleagues, 2019)."], "quench_ps": 14.4, "partly_crystallised": false, "density_g_cm3": 2.732, "optical_permittivity_zz": 2.88, "gap_ev": {"r2scan": 3.454, "hse06": 4.358, "dielectric_dependent_pbe0": 5.941, "dielectric_dependent_pbe0_with_vibrations": 5.895}, "cations": {"Mg": {"anions_around": 4.429, "median_bond_angstrom": 2.046}, "Si": {"anions_around": 4.0, "median_bond_angstrom": 1.683}}, "largest_force_left_ev_angstrom": 0.035, "structure_from_learned_potential": {"lattice_angstrom": [[11.691, 0.0, 0.0], [0.0, 11.691, 0.0], [0.0, 0.0, 11.691]], "sites_fractional": [["O", 0.9038, 0.9875, 0.6024], ["Si", 0.2436, 0.1844, 0.0705], ["O", 0.7217, 0.2564, 0.8583], ["Mg", 0.7679, 0.9377, 0.8985], ["O", 0.9887, 0.4076, 0.1138], ["O", 0.7801, 0.4491, 0.199], ["O", 0.2769, 0.8793, 0.647], ["O", 0.2088, 0.2556, 0.4403], ["Mg", 0.7767, 0.584, 0.332], ["Mg", 0.7244, 0.2979, 0.2642], ["O", 0.2604, 0.6544, 0.4548], ["O", 0.9217, 0.2307, 0.987], ["N", 0.9407, 0.5321, 0.322], ["O", 0.5587, 0.9045, 0.9781], ["Si", 0.5273, 0.9449, 0.848], ["O", 0.2743, 0.852, 0.3629], ["Mg", 0.7945, 0.6175, 0.0996], ["O", 0.0958, 0.4662, 0.9314], ["Mg", 0.8689, 0.0007, 0.2876], ["Mg", 0.3508, 0.3461, 0.4675], ["Mg", 0.4186, 0.2895, 0.9271], ["Si", 0.1785, 0.9525, 0.0165], ["Si", 0.598, 0.6075, 0.5531], ["Si", 0.9156, 0.423, 0.2338], ["Mg", 0.4697, 0.4077, 0.6872], ["Mg", 0.6142, 0.2503, 0.4792], ["N", 0.5436, 0.8272, 0.7657], ["Mg", 0.1496, 0.1817, 0.5928], ["Si", 0.2473, 0.7206, 0.3307], ["Mg", 0.0336, 0.1531, 0.8842], ["O", 0.4927, 0.9949, 0.22], ["N", 0.9785, 0.2726, 0.5394], ["O", 0.2773, 0.4984, 0.0768], ["O", 0.3619, 0.2879, 0.2892], ["Mg", 0.2666, 0.01, 0.7669], ["O", 0.3885, 0.1692, 0.0661], ["O", 0.1573, 0.4546, 0.2967], ["O", 0.7774, 0.8432, 0.764], ["N", 0.4083, 0.4918, 0.3922], ["Mg", 0.3347, 0.9581, 0.2551], ["Si", 0.0797, 0.5582, 0.3434], ["N", 0.3238, 0.4672, 0.5995], ["N", 0.3049, 0.4522, 0.8308], ["O", 0.765, 0.2936, 0.4338], ["Mg", 0.4915, 0.255, 0.1846], ["Mg", 0.7684, 0.5347, 0.6803], ["Si", 0.2578, 0.1955, 0.3189], ["Si", 0.0351, 0.5855, 0.5965], ["O", 0.5781, 0.3484, 0.3279], ["Si", 0.6169, 0.0393, 0.5608], ["O", 0.0947, 0.0602, 0.7507], ["O", 0.405, 0.0058, 0.8625], ["O", 0.4443, 0.6252, 0.0277], ["O", 0.9326, 0.0506, 0.1466], ["Si", 0.9766, 0.0041, 0.4872], ["N", 0.6265, 0.579, 0.4086], ["Si", 0.0445, 0.9447, 0.8145], ["O", 0.062, 0.886, 0.0759], ["O", 0.0843, 0.5169, 0.4836], ["Si", 0.7373, 0.8293, 0.181], ["Si", 0.3633, 0.5738, 0.5062], ["O", 0.2466, 0.3033, 0.9885], ["Si", 0.9324, 0.9502, 0.0493], ["Mg", 0.3113, 0.4556, 0.2472], ["Si", 0.606, 0.0467, 0.2838], ["O", 0.027, 0.8339, 0.7366], ["N", 0.1073, 0.6918, 0.293], ["O", 0.213, 0.7038, 0.0273], ["N", 0.7021, 0.6845, 0.624], ["Mg", 0.0681, 0.7159, 0.1099], ["O", 0.6556, 0.9066, 0.5814], ["O", 0.7127, 0.9499, 0.2597], ["O", 0.106, 0.0403, 0.5084], ["O", 0.17, 0.8997, 0.8816], ["N", 0.1779, 0.1946, 0.1989], ["N", 0.6865, 0.1484, 0.6395], ["O", 0.9495, 0.6119, 0.0348], ["O", 0.2917, 0.9318, 0.0933], ["Si", 0.9884, 0.3508, 0.6633], ["O", 0.5399, 0.5309, 0.2067], ["N", 0.4645, 0.664, 0.5595], ["N", 0.9283, 0.2662, 0.7636], ["Mg", 0.8607, 0.1434, 0.6518], ["Mg", 0.1751, 0.763, 0.7231], ["O", 0.9573, 0.9043, 0.3948], ["O", 0.6131, 0.4814, 0.6281], ["Mg", 0.4278, 0.8114, 0.6378], ["O", 0.6339, 0.0462, 0.8386], ["O", 0.2967, 0.1506, 0.6703], ["N", 0.8094, 0.8714, 0.0583], ["N", 0.1631, 0.0946, 0.991], ["Si", 0.2257, 0.4768, 0.7074], ["Mg", 0.083, 0.355, 0.4119], ["Mg", 0.2488, 0.9585, 0.4896], ["O", 0.1283, 0.3641, 0.6826], ["Si", 0.3134, 0.6398, 0.0898], ["O", 0.9637, 0.694, 0.5476], ["Mg", 0.57, 0.7418, 0.9963], ["Mg", 0.5156, 0.6934, 0.2703], ["Mg", 0.0057, 0.2041, 0.144], ["N", 0.6087, 0.0791, 0.4238], ["N", 0.8166, 0.7292, 0.2479], ["N", 0.5005, 0.2374, 0.7762], ["Si", 0.2307, 0.4386, 0.9531], ["Mg", 0.4415, 0.0045, 0.0506], ["O", 0.6513, 0.5833, 0.0119], ["N", 0.9421, 0.9904, 0.9069], ["Mg", 0.9508, 0.7452, 0.3628], ["N", 0.3417, 0.6718, 0.2288], ["N", 0.14, 0.5972, 0.6947], ["Si", 0.855, 0.296, 0.8859], ["Si", 0.4323, 0.1722, 0.6588], ["O", 0.8671, 0.4355, 0.9164], ["Mg", 0.8932, 0.8196, 0.6424], ["Si", 0.8921, 0.2463, 0.4239], ["O", 0.8997, 0.1048, 0.4157], ["O", 0.5054, 0.388, 0.0418], ["Si", 0.5418, 0.4805, 0.3441], ["Si", 0.6363, 0.1772, 0.7758], ["O", 0.3027, 0.0741, 0.3669], ["O", 0.4851, 0.045, 0.6224], ["Si", 0.54, 0.5197, 0.0652], ["Si", 0.9756, 0.4824, 0.996], ["Si", 0.6662, 0.8105, 0.6878], ["O", 0.6362, 0.1641, 0.2094], ["N", 0.9371, 0.2901, 0.2919], ["O", 0.6106, 0.7719, 0.1587], ["O", 0.9337, 0.4856, 0.6505], ["O", 0.4637, 0.2662, 0.5586]]}, "structure_after_r2scan": {"lattice_angstrom": [[11.832, 0.007, -0.259], [0.007, 11.719, 0.151], [-0.259, 0.151, 11.364]], "sites_fractional": [["O", 0.9055, 0.9865, 0.5993], ["Si", 0.233, 0.1852, 0.0748], ["O", 0.7255, 0.257, 0.8581], ["Mg", 0.775, 0.9448, 0.8928], ["O", 0.9749, 0.4231, 0.1048], ["O", 0.7743, 0.4548, 0.197], ["O", 0.2808, 0.8701, 0.6585], ["O", 0.2092, 0.2533, 0.4454], ["Mg", 0.7818, 0.5875, 0.3437], ["Mg", 0.7167, 0.3024, 0.2546], ["O", 0.2704, 0.6525, 0.4559], ["O", 0.9273, 0.2393, 0.987], ["N", 0.9432, 0.5342, 0.3187], ["O", 0.5491, 0.9095, 0.9927], ["Si", 0.5303, 0.9476, 0.8561], ["O", 0.271, 0.853, 0.3644], ["Mg", 0.7838, 0.6206, 0.1006], ["O", 0.0869, 0.4885, 0.9279], ["Mg", 0.8647, 0.9985, 0.2778], ["Mg", 0.3481, 0.3458, 0.4712], ["Mg", 0.4143, 0.3005, 0.9175], ["Si", 0.1777, 0.9538, 0.0166], ["Si", 0.6084, 0.6018, 0.5636], ["Si", 0.9102, 0.4287, 0.2288], ["Mg", 0.4897, 0.395, 0.6751], ["Mg", 0.6172, 0.2447, 0.4742], ["N", 0.5538, 0.8224, 0.7842], ["Mg", 0.1478, 0.1749, 0.5957], ["Si", 0.2501, 0.7222, 0.3287], ["Mg", 0.0342, 0.1577, 0.881], ["O", 0.4853, 0.0002, 0.2195], ["N", 0.9825, 0.2693, 0.5349], ["O", 0.274, 0.5027, 0.0812], ["O", 0.3564, 0.2869, 0.2921], ["Mg", 0.2662, 0.0077, 0.7684], ["O", 0.3748, 0.185, 0.0582], ["O", 0.1566, 0.4536, 0.2939], ["O", 0.7849, 0.8448, 0.7661], ["N", 0.414, 0.4901, 0.3982], ["Mg", 0.3308, 0.9665, 0.261], ["Si", 0.0821, 0.5576, 0.3398], ["N", 0.3314, 0.4616, 0.61], ["N", 0.2941, 0.4291, 0.8483], ["O", 0.767, 0.2853, 0.4261], ["Mg", 0.4829, 0.2613, 0.1844], ["Mg", 0.781, 0.5276, 0.7105], ["Si", 0.2613, 0.1884, 0.3301], ["Si", 0.0423, 0.583, 0.5969], ["O", 0.5765, 0.3511, 0.325], ["Si", 0.6155, 0.0345, 0.5628], ["O", 0.0944, 0.0647, 0.7423], ["O", 0.409, 0.0096, 0.8578], ["O", 0.4368, 0.6287, 0.0202], ["O", 0.9396, 0.0545, 0.1436], ["Si", 0.9784, 0.0018, 0.4836], ["N", 0.6306, 0.5785, 0.4146], ["Si", 0.0433, 0.9485, 0.806], ["O", 0.064, 0.8876, 0.0756], ["O", 0.0916, 0.5157, 0.4841], ["Si", 0.7374, 0.8312, 0.1767], ["Si", 0.3712, 0.5703, 0.5137], ["O", 0.1908, 0.3116, 0.0224], ["Si", 0.9368, 0.9552, 0.0467], ["Mg", 0.3093, 0.4563, 0.2508], ["Si", 0.6032, 0.0478, 0.2788], ["O", 0.0279, 0.8335, 0.734], ["N", 0.1111, 0.6905, 0.2867], ["O", 0.2084, 0.7045, 0.014], ["N", 0.71, 0.6796, 0.6398], ["Mg", 0.0658, 0.7163, 0.0983], ["O", 0.648, 0.8996, 0.5852], ["O", 0.7065, 0.9514, 0.2528], ["O", 0.108, 0.0348, 0.5054], ["O", 0.169, 0.902, 0.8796], ["N", 0.1792, 0.1675, 0.2094], ["N", 0.6873, 0.1431, 0.6422], ["O", 0.9326, 0.6254, 0.0188], ["O", 0.2918, 0.9307, 0.0952], ["Si", 0.9922, 0.3489, 0.6585], ["O", 0.5373, 0.5374, 0.2056], ["N", 0.4746, 0.6544, 0.5741], ["N", 0.9269, 0.2669, 0.7586], ["Mg", 0.8603, 0.1397, 0.6492], ["Mg", 0.1754, 0.7588, 0.7437], ["O", 0.9561, 0.9022, 0.3917], ["O", 0.6301, 0.4737, 0.6375], ["Mg", 0.4286, 0.7972, 0.6541], ["O", 0.6366, 0.0454, 0.8462], ["O", 0.3009, 0.1462, 0.6677], ["N", 0.8135, 0.8814, 0.0591], ["N", 0.1651, 0.0943, 0.9848], ["Si", 0.23, 0.4679, 0.7133], ["Mg", 0.0837, 0.3522, 0.4085], ["Mg", 0.2509, 0.9527, 0.4977], ["O", 0.1309, 0.3589, 0.6825], ["Si", 0.3107, 0.6436, 0.0848], ["O", 0.9686, 0.6913, 0.5442], ["Mg", 0.564, 0.7446, 0.9779], ["Mg", 0.5176, 0.6992, 0.262], ["Mg", 0.0087, 0.2061, 0.1474], ["N", 0.6099, 0.0763, 0.4222], ["N", 0.8165, 0.731, 0.2503], ["N", 0.5049, 0.2349, 0.7765], ["Si", 0.2127, 0.4369, 0.9646], ["Mg", 0.4316, 0.0119, 0.0475], ["O", 0.6418, 0.5829, 0.0019], ["N", 0.9453, 0.9957, 0.8991], ["Mg", 0.9581, 0.7449, 0.3584], ["N", 0.3426, 0.6789, 0.2261], ["N", 0.1494, 0.5928, 0.6989], ["Si", 0.857, 0.2994, 0.8795], ["Si", 0.4343, 0.1668, 0.6576], ["O", 0.8615, 0.4443, 0.8925], ["Mg", 0.8909, 0.8128, 0.6386], ["Si", 0.8941, 0.2438, 0.4163], ["O", 0.9036, 0.1038, 0.4053], ["O", 0.5006, 0.3915, 0.0424], ["Si", 0.5438, 0.483, 0.3466], ["Si", 0.6389, 0.1756, 0.7782], ["O", 0.3169, 0.0733, 0.3883], ["O", 0.4882, 0.0417, 0.6249], ["Si", 0.5337, 0.5238, 0.0608], ["Si", 0.9648, 0.498, 0.9832], ["Si", 0.6701, 0.8057, 0.6973], ["O", 0.6283, 0.1676, 0.2025], ["N", 0.9382, 0.2947, 0.285], ["O", 0.6174, 0.765, 0.1479], ["O", 0.9417, 0.4843, 0.6474], ["O", 0.4679, 0.2612, 0.5537]]}, "run_times": ["r²SCAN and HSE06 on the channel's crystal in our DFT code (4 atoms): 11 s on 16 vCPUs (Intel Xeon).", "melt, quench and vibrations of the glass with PET-MAD, 6 runs (129 atoms): 1,989 to 4,084 s each on 4 vCPUs (AMD EPYC).", "r²SCAN relaxation of the glass in our DFT code, 6 runs (129 atoms): 101 to 520 s each on 16 vCPUs (AMD EPYC, Intel Xeon).", "levels of the glass in our DFT code, once with HSE06 and twice with dielectric-dependent PBE0, 6 runs (129 atoms): 189 to 385 s each on 16 vCPUs (AMD EPYC, Intel Xeon).", "melt and quench of the insulator on the channel with PET-MAD, 10 runs (314 atoms): 998 to 2,123 s each on 16 vCPUs (AMD EPYC, Intel Xeon).", "r²SCAN relaxation of the stack in our DFT code, 10 runs (404 atoms): 343 to 2,618 s each on 16 vCPUs (AMD EPYC, Intel Xeon)."]}